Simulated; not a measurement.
{"step": "Ta(CH3)* → Ta(CH2)* + H*", "face": "TaSi₂(10-12)", "about": "Part of a network of reactions for the thermal atomic layer deposition of TaSi2 on itself. The slab was cut from the crystal at rev-vdW-DF2's lattice (a = 4.800, c = 6.586 Å), and is 7.6 Å thick, with its lowest 52% of atoms held and Si outermost. In rev-vdW-DF2 it had the lowest surface energy of 24 endings of 6 low-index faces that aren't polar, each in its smallest cell, at chemical potentials midway between those of the film's equilibria with its two neighbouring solids. In rev-vdW-DF2's tests of this slab with Cl, CO and an adatom, a finer k-mesh than the energies' moved an energy of adsorption by up to 0.009 eV (0.6%), a wider cell (where the site was the same) by 0.01 eV (0.7%), and more held layers by 0.06 eV (3.8%), where the percentages are of those energies' mean size.", "method": "Plane-wave PAW DFT in our DFT code. rev-vdW-DF2 made the structures and vibrations, from starts that learned potentials proposed, and r²SCAN+rVV10, optB88-vdW and RPBE are single points on those structures. optB88-vdW is close kin to rev-vdW-DF2, so their agreement shows little, and RPBE has no dispersion, so it binds large fragments too weakly. A star marks what is adsorbed. Each fragment is alone in its cell on a clean face, where a film that grows is crowded and rough. Energies are electronic, with no zero-point energy unless they say so. The slab is Ta27Si60, with its lowest 45 atoms held, in a cell of 1.53 nm² by 25 Å, with a dipole correction. Its k-mesh is 2×2 shifted for structures and 3×3 shifted for energies, which are extrapolated from a Gaussian smearing of 0.2 eV. Each energy had a search for lower electronic states. rev-vdW-DF2's also tested for a magnet, and the other methods have spin only where it found one. Wavenumbers are with the slab held still, so by the reduced mass the stretch of a bond to one of its atoms is too low, by up to about half where that atom is much the lighter. Reactants and products are each at their lowest found, and apart, from runs that aren't among those timed here. Atoms count as bonded within 1.22 times the sum of their covalent radii plus 0.1 Å, and hollows of different stacking aren't told apart.", "search": "The learned potential PET-MAD began 18 scans and 40 guesses with the bonds half made, and refined the lowest, which it also tried at 24 other places. Another learned potential climbed from 32 copies of the lowest tops. DFT tried 3 of the lowest paths, and a lower one may exist. Moves between sites and conformers are taken to be faster than the step. One calculator jumped between all these structures, which is the likely cause of any warning on its trajectory's energy.", "known_errors": ["Against 15 barriers of small molecules on Ru, Rh, Ir and NiAl, derived from measurements (three are those of functionals that match molecular beams, one of them RPBE), the mean absolute error was 0.41 eV (46% of the mean size) in rev-vdW-DF2, 0.50 (55%) in r²SCAN+rVV10, 0.35 (39%) in optB88-vdW and 0.16 (18%) in RPBE. On average rev-vdW-DF2 put the 7 from the gas 0.56 eV (77%) too low, the 5 splittings on the surface 0.29 eV (31%) too low and the 3 recombinations 0.28 eV (22%) too high. In rev-vdW-DF2, 29 differences between them of over 0.2 eV (0.87 on average) were 58% off, and 86% had the right sign. So rev-vdW-DF2 missed our pass mark (0.2 eV and 25%, with differences under 50% off and 85% right in sign). RPBE met it. Trends between faces are barely tested. No measured case had a halogen, a precursor or a large ligand, or was on Mo or a silicide.", "In all 26 whole reactions that were checked against tabulated enthalpies (of metal halides, carbonyls and RuO₄), all four methods put the way from the gaseous precursor to the film too far uphill, by a mean 1.6 to 1.9 eV a molecule (47% to 57% of the mean size). Their spread doesn't show this error, and how it's shared among the steps is unknown.", "A random 162 steps were searched again on PET-MAD alone, about three times as hard and from another seed. In rev-vdW-DF2 its top was over 0.1 eV lower (about 14% of a typical barrier) in 24, and that much higher in 11. Only 10 of the lower ones were converged saddles that lead to the products, and those were at most 0.5 eV lower.", "As a test of the program alone, VASP made r²SCAN+rVV10 single points on the same structures for 1099 steps of smaller fragments without spin. Its barriers differed from our DFT code's by a mean 0.004 eV (0.6% of their mean size), and by at most 0.03."], "outcome": "The top is a saddle that was converged on DFT's forces, with a negative curvature along its mode. DFT relaxations from its two sides gave the structures before and after it. Those could stop at 0.05 eV/Å, so either may be a shelf and no true minimum.", "top_above_the_reactants_eV": {"rev-vdW-DF2": 1.04, "r²SCAN+rVV10": 1.16, "optB88-vdW": 1.05, "RPBE": 1.21, "range": "0.17 eV, 15% of their mean size (0.12 eV without RPBE)"}, "reaction_energy_eV": {"rev-vdW-DF2": 0.27, "r²SCAN+rVV10": 0.28, "optB88-vdW": 0.31, "RPBE": 0.5, "range": "0.23 eV, 68% of their mean size (0.04 eV without RPBE)", "signs": "agree"}, "rates": {"about": "By transition-state theory, at kT/h over the highest in free energy of the top and the two sides, with no tunnelling, diffusion or count of equivalent paths. Where two fragments meet, a constant is per site, and is to be multiplied by both coverages. The adsorbate's atoms vibrate harmonically on a rigid slab, with imaginary modes and those under 50 cm⁻¹ raised to that, which understates the entropy of what is loosely bound.", "°C": [200, 300, 400], "forward": {"rev-vdW-DF2_zero_point_change_to_the_top_eV": -0.08, "rev-vdW-DF2_prefactor_over_the_top_at_300_°C_per_s": "4.7e+11", "log10_rate_constant_per_s": {"rev-vdW-DF2": [1.5, 3.3, 4.5], "r²SCAN+rVV10": [0.2, 2.2, 3.6], "optB88-vdW": [1.4, 3.2, 4.4], "RPBE": [-0.3, 1.8, 3.2], "range": [1.8, 1.5, 1.3], "range_without_RPBE": [1.3, 1.1, 0.9]}}, "backward": {"rev-vdW-DF2_zero_point_change_to_the_top_eV": -0.02, "rev-vdW-DF2_prefactor_over_the_top_at_300_°C_per_s": "1.2e+13", "log10_rate_constant_per_s": {"rev-vdW-DF2": [5.1, 6.5, 7.5], "r²SCAN+rVV10": [3.8, 5.5, 6.7], "optB88-vdW": [5.3, 6.7, 7.7], "RPBE": [5.6, 7.0, 7.9], "range": [1.8, 1.5, 1.2], "range_without_RPBE": [1.5, 1.2, 1.0]}}}, "in_rev-vdW-DF2": {"apart": {"Ta(CH3)*": "Ta to 5 Si and 2 Ta", "Ta(CH2)*": "Ta to 5 Si and 2 Ta; C to 1 Si", "H*": "H to 1 Si and 1 Ta"}, "along_the_path": {"before": {"eV_against_the_top_on_the_structures_mesh": -0.6, "parting_C2–H4_Å": 1.14, "bonded": "Ta to 5 Si and 2 Ta; C to 1 Si"}, "top": {"eV_against_the_top_on_the_structures_mesh": 0.0, "parting_C2–H4_Å": 1.7, "bonded": "Ta to 5 Si and 2 Ta; C to 1 Si"}, "after": {"eV_against_the_top_on_the_structures_mesh": -0.54, "parting_C2–H4_Å": 3.26, "bonded": "Ta to 5 Si and 2 Ta; C to 1 Si"}}, "at_the_top": {"bonds_to_the_slab_Å": {"Ta1–Si(s)": [2.51, 2.54, 2.64, 2.65, 2.65], "Ta1–Ta(s)": [3.09, 3.17], "C2–Si(s)": [1.87]}, "own_bonds_Å": {"Ta1–C2": 2.41, "C2–H3": 1.1, "Ta1–H4": 1.83, "C2–H5": 1.1}, "bader_charge_e": -0.08, "bader_charges_e": {"Ta1": 0.99, "C2": -0.9, "H3": 0.05, "H4": -0.27, "H5": 0.05}, "work_function_eV": {"clean": 4.94, "with_it": 4.81}, "d_band_centre_of_the_bonded_atoms_when_clean_eV": 0.62, "largest_move_of_a_slab_atom_Å": 0.46, "wavenumbers_cm-1": "826i 102 129 146 163 284 304 588 667 882 961 1331 1662 2979 3053", "structure_Å": "Ta1 0.00 0.00 0.84; C2 -0.08 -2.12 1.97; H3 -0.84 -2.18 2.76; H4 0.36 -0.58 2.54; H5 0.86 -2.59 2.30; Si(s) -0.19 0.12 -1.66; Ta(s) 0.58 2.67 -0.77; Ta(s) -2.53 -0.83 -0.73; Si(s) 1.60 -1.45 -0.71; Si(s) 2.34 0.91 0.02; Si(s) -0.69 -2.49 0.24; Si(s) -1.82 1.62 0.11"}}, "run_times": ["a search for a fragment's poses with the learned potential PET-MAD (92 atoms): 247 s on 16 vCPUs (AMD EPYC).", "a search for a step's saddles with the learned potential PET-MAD (92 atoms): 1,273 s on 16 vCPUs (Intel Xeon).", "rev-vdW-DF2 search for a saddle and its ends in our DFT code, with the learned potential PET-MAD choosing the steps (92 atoms): 1,265 s on 16 vCPUs (AMD EPYC).", "rev-vdW-DF2 relaxation of a slab in our DFT code (87 atoms): 36 s on 16 vCPUs (AMD EPYC).", "rev-vdW-DF2 single point on a slab in our DFT code, with a search for lower electronic states, 3 runs (87 to 92 atoms): 24 to 328 s each on 16 vCPUs (AMD EPYC).", "r²SCAN+rVV10 single point on a slab in our DFT code, with a search for lower electronic states, 2 runs (87 to 92 atoms): 135 to 192 s each on 16 vCPUs (AMD EPYC).", "optB88-vdW single point on a slab in our DFT code, with a search for lower electronic states, 2 runs (87 to 92 atoms): 43 to 100 s each on 16 vCPUs (AMD EPYC, Intel Xeon).", "RPBE single point on a slab in our DFT code, with a search for lower electronic states, 2 runs (87 to 92 atoms): 48 to 51 s each on 16 vCPUs (AMD EPYC).", "searches for saddles and their ends with a learned potential, and not DFT (92 atoms): 22 s on one shared H100.", "rev-vdW-DF2 force constants of an adsorbate by finite differences in our DFT code (92 atoms): 554 s on 16 vCPUs (AMD EPYC)."]}